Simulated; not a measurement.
{"property": "migration barrier of a dopant or an impurity", "host": "ZnSe", "host_structure": "zinc-blende", "guest": "Be", "defect": "interstitial Be", "charge": 2, "unpaired_electrons": 0, "choice_of_charge": "Only this charge was tried. It needn't be the stable one at a given Fermi level.", "definition": "The highest point of the lowest path that was found on which the guest can travel without end in at least one direction, counted from the defect's lowest form (a form is a relaxed local minimum), at a fixed charge and spin. As for diffusion in equilibrium, the path needn't pass through that form, though a guest that starts there has to get out of it first. The guest may take a host atom's site while that atom stays beside it (within 3.3 Å for the lowest form, unless the path has a lower one, and about 4.7 Å on the way, or 0.3 Å more in the larger cell). It leaves out the energy to form the defect, and any trapping at others.", "method": "Plane-wave PAW DFT in our DFT code, on the host's r²SCAN lattice, with the supercell fixed and all atoms free. Forms were relaxed from many starts and joined by climbing-image elastic bands, in r²SCAN at 420 eV, in 64 sites with 2×2×2 k-points. The search then went on from its low forms and hops in 128 sites with one mean-value k-point. In all it took 70 relaxations and 43 bands in r²SCAN. r²SCAN's barrier is from single points on the deciding structures, at 520 eV with 2×2×2 k-points. HSE06's adds to each of those the change from r²SCAN to HSE06 in the 64-site cell, where both relaxed the forms and the bands. HSE06 had no search of its own. The barrier has no spin polarisation. Single points at 420 eV, with the searches' k-points, then tested the lowest form and the highest saddle against r²SCAN's triplet and, if that lay under 2.5 eV above, against a start with opposite spins. Warnings about magnetism can come from those. A charged cell has a uniform background, and no correction, which would nearly cancel in a barrier. There is no zero-point, thermal, spin–orbit or added dispersion term.", "known_errors": "Against measured barriers of interstitials, r²SCAN missed 13 in covalent semiconductors, mostly silicon, by 0.11 eV on average (at worst 0.75 too low); 5 of H, Li and He in TiO₂, SnO₂ and In₂O₃ by 0.42 eV on average (at worst 1.15 too low); and 10 loosely measured ones, most in nitrides, by 0.43 eV on average (at worst 1.15 too low). HSE06 did about as well. None was of a halogen or in HfO₂, ZrO₂ or Al₂O₃, and a measured barrier can include trapping or be along a harder direction. The search can miss a lower form or path. A second one, with other random starts and twice the effort, moved 3 of 97 barriers by over 0.1 eV. VASP, on the same structures, came within 0.02 eV of 18 r²SCAN barriers of closed-shell defects in hosts with a gap, on average, and 0.11 at worst.", "migration_barrier_eV": {"r2SCAN": 1.04, "HSE06": 1.09}, "r2SCAN_barrier_is_for_travel": "in all three dimensions", "directions": {"about": "These are r²SCAN's as relaxed, and those by extent count from form A. Directions and planes are in the conventional cell, and stand for their equivalents, which together may span more dimensions than one path does. All but the lowest had a lighter search, and so are upper bounds.", "r2SCAN_barriers_by_extent_of_travel_eV": {"in all three dimensions": 1.04}}, "path": {"about": "Structures and energies here are r²SCAN's as relaxed, before the final single points, and energies count from form A. A letter stands for all of a form's copies by symmetry, and a hop may be taken either way. Up to five of the lowest forms are listed, with those on the path. Other atoms than those named may lie well off their sites.", "forms": {"A": {"r2SCAN_energy_eV": 0.0, "is": "Be between the sites. Nearest to the guest are 4 Se at 2.31 to 2.34 Å."}, "B": {"r2SCAN_energy_eV": 0.13, "is": "Be on a site of Zn, with a displaced Zn atom 3.0 Å from it. Nearest to the guest are 4 Se at 2.24 to 2.37 Å."}, "C": {"r2SCAN_energy_eV": 0.62, "is": "Be on a site of Zn, with a displaced Zn atom 2.6 Å from it. Nearest to the guest are 4 Se at 2.19 to 2.35 Å and 1 Zn at 2.56 Å."}, "D": {"r2SCAN_energy_eV": 0.98, "is": "Be between the sites. Nearest to the guest are 1 Zn at 2.22 Å and 3 Se at 2.24 to 2.26 Å."}}, "hops": [{"hop": 1, "between": ["A", "A"], "largest_moves": "Be by 4.0 Å", "r2SCAN_energies_along_it_eV": [0.0, 0.09, 0.24, 0.77, 1.04, 0.98, 1.02, 0.57, 0.21, 0.09, 0.0], "is_the_highest": true}], "a_sequence_of_hops_that_repeats": [1], "at_the_highest_saddle": "Nearest to the guest are 2 Se at 2.20 Å, 1 Zn at 2.29 Å and 1 Se at 2.63 Å."}, "r2SCAN_as_relaxed_by_sites_in_the_supercell_eV": {"64": 1.01, "128": 1.04, "64, for the larger cell's form and saddle": 1.01}, "structures": {"about": "The cells are the host's r²SCAN ones. The atoms are those within 4.5 Å of the guest, in Å from it, as r²SCAN relaxed them. The saddle needn't lie beside the lowest form.", "space_group": "F-43m (216)", "conventional_cell_ang": [[5.666, 0.0, 0.0], [0.0, 5.666, 0.0], [0.0, 0.0, 5.666]], "supercell_ang": [[0.0, 11.332, 11.332], [11.332, 0.0, 11.332], [11.332, 11.332, 0.0]], "lowest_form": ["Be 0.00 0.00 0.00", "Se -1.32 -1.34 -1.34", "Se -1.32 1.34 1.34", "Se 1.36 -1.34 1.34", "Se 1.36 1.35 -1.35", "Zn -2.97 0.00 0.00", "Zn 0.02 0.00 2.98", "Zn 0.02 -2.98 0.00", "Zn 0.01 0.00 -2.99", "Zn 0.01 2.99 0.00", "Zn 3.00 0.00 0.00"], "highest_saddle": ["Be 0.00 0.00 0.00", "Se 2.13 -0.10 -0.54", "Se -0.54 -0.10 2.13", "Zn 1.06 1.71 1.09", "Se -0.57 2.51 -0.57", "Zn 0.77 -1.61 -2.16", "Zn -2.18 -1.62 0.78", "Se -0.61 -2.92 -0.60", "Zn -2.12 1.19 -2.11", "Se -0.63 -0.15 -3.50", "Se -3.50 -0.15 -0.62", "Zn 3.65 -1.61 0.88", "Zn 0.87 -1.61 3.66", "Se 2.23 -3.01 2.23", "Zn 3.66 1.37 -2.09", "Zn -2.10 1.37 3.68"]}, "warnings_in_any_run_including_those_set_aside": {"cutoff_below_recommended": "The cutoff of 420 eV is below the recommended 500 eV.", "neb_end_point": "The last end point is at least 0.803 eV higher than another geometry on the same side of the energy maximum, so the barrier from this end point is underestimated.", "lost_moment": "An atom or the cell lost its initial magnetic moment."}, "run_times": ["a first look at one charge, with several r²SCAN relaxations side by side, in our DFT code (65 atoms): 736 s on 16 vCPUs (AMD EPYC).", "a stretch of the search, which is many r²SCAN relaxations and elastic bands, in our DFT code, 5 runs (65 to 129 atoms): 1,476 to 6,395 s each on 16 vCPUs (AMD EPYC).", "r²SCAN single point, in our DFT code, 2 runs (65 atoms): 67 to 77 s each on 16 vCPUs (AMD EPYC).", "r²SCAN single point, at the higher cutoff and on the finer mesh, in our DFT code, 3 runs (129 atoms): 183 to 258 s each on 16 vCPUs (AMD EPYC).", "relaxations in r²SCAN and then in HSE06, in our DFT code, 2 runs (65 atoms): 303 to 320 s each on 16 vCPUs (AMD EPYC).", "elastic bands in r²SCAN and then in HSE06, with their ends' relaxations, in our DFT code (65 atoms): 1,766 s on 16 vCPUs (AMD EPYC).", "HSE06 single point, in our DFT code (65 atoms): 299 s on 16 vCPUs (AMD EPYC).", "r²SCAN single points that test a closed shell against spin-polarised states, in our DFT code (129 atoms): 362 s on 16 vCPUs (AMD EPYC).", "r²SCAN and HSE06 single points that test a closed shell against spin-polarised states, in our DFT code, 2 runs (65 atoms): 997 to 1,041 s each on 16 vCPUs (AMD EPYC)."]}